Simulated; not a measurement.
{"formula": "Hf7ZrO16", "space_group": "P1", "property": "surface energy and band edges", "of": {"face": "(1 0 0)", "terminations": ["O, with O at 0.29 Å, O at 0.42 Å, O at 0.53 Å, HfO at 1.06 Å and Hf at 1.16 Å beneath it as cut", "2 O, with O at 0.36 Å, Hf at 0.79 Å, Hf at 0.89 Å and Zr at 0.98 Å beneath it as cut"]}, "method": {"name": "r²SCAN on a slab", "program": "dft"}, "notes": ["The cut breaks 13.2 Hf–O (2.03 to 2.23 Å) and 2.2 Zr–O (2.26 Å) bonds per nm², for the two new faces together.", "The slab's two sides differ, so its energy and stress are their means, and any pair of numbers is in the order of the terminations.", "The slab is bare and stoichiometric. A learned potential (PET-OMat) chose its cut.", "The values leave out spin–orbit coupling.", "The remaining notes are on the crystal's structure and ground state.", "The gap in r²SCAN is typically 20 to 30% too narrow, by our tests."], "caution": "Some of these results are doubtful; see the notes after them.", "values": {"mean_surface_energy_J_per_m2": null, "ionisation_energy_eV": null, "electron_affinity_eV": null}, "structure": {"cell": {"a": 7.137, "b": 7.146, "c": 7.276, "alpha": 119.25, "beta": 119.16, "gamma": 90.33}, "sites": [["Hf", "1a", 0, 0, 0], ["Hf", "1a", 0.0167, 0.0165, 0.4999], ["Hf", "1a", 0.0326, 0.5323, 0.5653], ["Hf", "1a", 0.0493, 0.5493, 0.065], ["Hf", "1a", 0.4997, 0.4991, 0.0001], ["Hf", "1a", 0.5324, 0.0313, 0.5646], ["Hf", "1a", 0.5497, 0.0486, 0.0646], ["Zr", "1a", 0.5174, 0.5161, 0.5013], ["O", "1a", 0.0004, 0.8604, 0.6645], ["O", "1a", 0.1216, 0.3709, 0.7642], ["O", "1a", 0.1782, 0.928, 0.3012], ["O", "1a", 0.1861, 0.5481, 0.398], ["O", "1a", 0.3207, 0.1787, 0.1639], ["O", "1a", 0.3693, 0.7268, 0.8975], ["O", "1a", 0.389, 0.1384, 0.8005], ["O", "1a", 0.4096, 0.6602, 0.2634], ["O", "1a", 0.5011, 0.359, 0.6654], ["O", "1a", 0.6224, 0.8726, 0.7653], ["O", "1a", 0.6784, 0.4272, 0.2992], ["O", "1a", 0.6877, 0.0481, 0.3991], ["O", "1a", 0.8202, 0.6811, 0.1643], ["O", "1a", 0.8688, 0.2279, 0.8988], ["O", "1a", 0.8918, 0.6402, 0.802], ["O", "1a", 0.9104, 0.1598, 0.2646]], "relaxed_in": "r²SCAN", "starting_structure": "an ordered model of a disordered alloy, made by putting other elements into a structure from the Materials Project or the Crystallography Open Database and relaxing it with the learned potential PET-OMat", "slab": {"atoms": 72, "thickness_A": 17.7, "surface_cell": {"a": 7.15, "b": 7.28, "gamma": 119.3}}}, "ground_state": {"method": "r²SCAN", "program": "dft", "energy_above_hull_meV_per_atom": 20, "magnetic_order": "none"}, "notes_on_the_results": {"notes": ["As cut, the slab has an electric field inside, from a polar cut or from charge that passes between its sides, and it wasn't relaxed. Another termination of this face needn't have one. Such a field tilts a slab's levels, and makes its energy depend on its thickness. So its figures are unreliable, and none is given as a value."], "on_the_method": {"known_error": "None applies, since it gives no value."}}, "run_times": {"this_property": ["The learned potential PET-OMat, first guess at the structure, which DFT may not use (24 atoms): 11 s on 4 vCPUs (Intel Xeon).", "The learned potential PET-OMat, screening and relaxations of candidate slabs, 6 runs (at most 128 atoms): from 76 s (1 face) to 4.9 min (13 faces) on 16 vCPUs, summing to 19 min.", "r²SCAN single point, 49 runs: from 21 s (96 atoms, 2 k-points, cell with vacuum) to 22 min (144 atoms, 40 k-points, cell with vacuum) on 16 vCPUs (AMD EPYC), summing to 3.9 h.", "r²SCAN single point, 8 runs: from 21 s to 46 s (both of those: 24 atoms, 45 k-points) on 4 vCPUs (AMD EPYC), summing to 4.4 min.", "r²SCAN relaxation in a fixed cell, 8 runs (cell with vacuum): from 30 s (48 atoms, 9 k-points, 5 steps) to 6.1 min (144 atoms, 6 k-points, 8 steps) on 16 vCPUs (AMD EPYC), summing to 16 min.", "r²SCAN single point with band energies, 4 runs (cell with vacuum): from 83 s (72 atoms, 9 k-points, bands at 20 k-points) to 6.4 min (144 atoms, 6 k-points, bands at 17 k-points) on 16 vCPUs (AMD EPYC), summing to 14 min.", "r²SCAN single point with band energies (24 atoms, 3×3×3 k-mesh, bands at 1 k-point): 26 s on 4 vCPUs (AMD EPYC).", "HSE06 single point with band energies (24 atoms, 3×3×3 k-mesh, bands at 3 k-points): 58 s on 16 vCPUs (AMD EPYC).", "HSE06 single point, 3 runs (cell with vacuum): from 12 min (48 atoms, 4 k-points) to 97 min (96 atoms, 2 k-points) on 16 vCPUs (AMD EPYC), summing to 2.0 h.", "HSE06 single point, unfinished (72 atoms, 4 k-points, cell with vacuum): 5.0 h on 16 vCPUs (AMD EPYC).", "Together these used 190 vCPU-hours.", "These runs were for 15 cuts of its faces together."]}}